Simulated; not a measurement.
{"formula": "C14H8F16I2N2", "space_group": "P-1", "property": "orbital make-up of the electronic states", "method": {"name": "r²SCAN+rVV10, with Löwdin's projections of the states", "program": "our DFT code", "known_error": "In our tests on 61 crystals, our DFT code and VASP agreed within 0.05 eV on a centre and 1 point on a share nine times in ten, but another choice of orbitals often changes a share by 10 to 60% of itself, and typically moves a centre by 0.1 eV, or by 0.3 for an early metal's d and 0.7 for a metal's p."}, "notes": ["Our DFT code projects the states on free atoms' orbitals, made orthogonal by Löwdin's method, and our own script averages over energy, so counts and shares are approximate.", "A shell's centre is the mean energy of the middle 80% of its filled states, over all its element's atoms, and its marks are the means around their 10% and 90% points. Its count includes its share of the bonds, so a formally empty shell has one too.", "What a shell has below the lowest energy that is counted, as in the 2s bands of N, O and F, is left out, so its count can be short.", "Energies are from the valence-band top, and states are counted down to −12 eV. A shell may have gaps between its marks, so its centre is a mean and needn't be a level. Weight in a distant band can pull a mark far out, and the centre too.", "The shares of the highest filled and the lowest empty state are means over any states that are degenerate with them. Those within 0.3 eV can differ, since a flatter band nearby can outweigh that state.", "The rest of the states lies in shells that aren't named, such as most elements' outer s, or in no orbital, as between the atoms.", "These states are calculated without spin–orbit coupling, which would split I 5p.", "The remaining notes are on the crystal's structure and ground state.", "In a crystal of molecules, the gap in r²SCAN+rVV10 was typically 35 to 45% narrower than by G₀W₀ in our tests.", "With spin–orbit coupling a gap in r²SCAN+rVV10 is usually too narrow, so it needn't be nearer the real one than the gap without."], "structure": {"cell": {"a": 5.214, "b": 7.39, "c": 14.3, "alpha": 93.05, "beta": 96.12, "gamma": 111.04}, "sites": [["C", "2i", 0.0209, 0.4332, 0.4598], ["C", "2i", 0.0586, 0.2407, 0.0748], ["C", "2i", 0.0866, 0.9364, 0.9982], ["C", "2i", 0.1055, 0.6396, 0.9149], ["C", "2i", 0.2028, 0.8916, 0.6498], ["C", "2i", 0.2546, 0.7293, 0.5885], ["C", "2i", 0.4575, 0.0183, 0.7215], ["H", "2i", 0.1021, 0.1942, 0.144], ["H", "2i", 0.1181, 0.8862, 0.0676], ["H", "2i", 0.2576, 0.3321, 0.0546], ["H", "2i", 0.2908, 0.0216, 0.9798], ["N", "2i", 0.2404, 0.5467, 0.9074], ["I", "2i", 0.3825, 0.2569, 0.7934], ["F", "2i", 0.0104, 0.193, 0.3015], ["F", "2i", 0.1338, 0.0074, 0.5911], ["F", "2i", 0.1358, 0.5429, 0.3923], ["F", "2i", 0.1941, 0.3495, 0.497], ["F", "2i", 0.3214, 0.9158, 0.3247], ["F", "2i", 0.3945, 0.6438, 0.6435], ["F", "2i", 0.4104, 0.8152, 0.5229], ["F", "2i", 0.4908, 0.0935, 0.2131]], "relaxed_in": "r²SCAN+rVV10", "starting_structure": "a measured one from the Crystallography Open Database"}, "values": {"filled_shells": {"C 2p": {"electrons_per_atom": 2.2, "centre_eV": -5.44, "lower_mark_eV": -9.7, "upper_mark_eV": -1.5}, "H 1s": {"electrons_per_atom": 0.7, "centre_eV": -4.24, "lower_mark_eV": -9.2, "upper_mark_eV": -1.5}, "N 2p": {"electrons_per_atom": 3.6, "centre_eV": -2.18, "lower_mark_eV": -3.8, "upper_mark_eV": -1.3}, "I 5p": {"electrons_per_atom": 4.9, "centre_eV": -0.37, "lower_mark_eV": -3.4, "upper_mark_eV": 0.0}, "F 2p": {"electrons_per_atom": 5.2, "centre_eV": -5.52, "lower_mark_eV": -9.1, "upper_mark_eV": -3.4}}, "shares_within_0.3_eV_of_the_valence_band_top_percent": {"I 5p": 93, "C 2p": 3, "F 2p": 2, "N 2p": 1, "the rest": 1}, "shares_within_0.3_eV_of_the_conduction_band_bottom_percent": {"I 5p": 41, "C 2p": 30, "F 2p": 5, "N 2p": 1, "H 1s": 1, "the rest": 22}, "shares_of_the_highest_filled_state_percent": {"I 5p": 91, "C 2p": 4, "F 2p": 2, "N 2p": 1, "H 1s": 1, "the rest": 1}, "shares_of_the_lowest_empty_state_percent": {"I 5p": 39, "C 2p": 29, "F 2p": 5, "N 2p": 2, "H 1s": 1, "the rest": 23}}, "ground_state": {"method": "r²SCAN+rVV10", "program": "our DFT code", "energy_above_hull_meV_per_atom": 295, "magnetic_order": "none"}, "run_times": {"this_property": ["Our DFT code, r²SCAN+rVV10 single point with density of states (42 atoms, 60 k-points, 384-point k-mesh for the density of states): 3.5 min on 16 vCPUs (Intel Xeon)."]}}